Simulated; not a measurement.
{"subject": "Diffusion of one Fe adatom on bare GaN(10-10)", "series": ["Adatoms on bare GaN(10-10), in which the adatom changes", "Fe adatoms on bare faces of compounds and semiconductors, in which the substrate changes"], "substrate": "The cell has Ga₄₈N₄₈ and one adatom, in 10.85 × 10.35 Å at 118°, and is 24.6 Å high. The slab was cut from the bulk crystal, with 4 bilayers and a bare, relaxed back. The lowest 2 are held. Its lattice constants are r²SCAN+rVV10's. The clean slab was relaxed in each semilocal method, also from one random shake, which found nothing lower by over 0.02 eV.", "method": {"r²SCAN+rVV10": "Plane-wave PAW in the DFT code, with a cutoff of 510 eV (the middle of a smooth one), 2 × 2 k-points centred on Γ, Gaussian smearing of 0.01 eV extrapolated to zero, and a dipole correction. Spin is collinear, with a free moment. Each site and saddle is converged to 0.03 eV/Å on DFT's own forces, and each saddle's DFT curvature along its path is negative or nearly zero, unless a doubt says otherwise. Forces had an SCF tolerance of 1e-6 eV an atom, which is looser than the default. Each energy had the default, and the program's search for lower electronic states.", "rev-vdW-DF2": "Converged in the same way in the same cell, with a cutoff of 510 eV. Its points began at r²SCAN+rVV10's, and it had no search of its own for other sites or paths.", "PBEsol": "Converged in the same way in the same cell, with a cutoff of 510 eV. Its points began at r²SCAN+rVV10's, and it had no search of its own for other sites or paths.", "HSE06+D3(BJ)": "Single points on r²SCAN+rVV10's structures, at 510 eV, with the search for lower electronic states. D3 has its published weights, under which its coefficients can jump along a path, so the barriers are HSE06's without it. Only each route's highest saddle was repeated.", "search": "The learned potential PET-OMat-S v1.0.0, corrected to this case's 41 r²SCAN+rVV10 points, proposed the structures. From 18 unlike places it found 4 sites and traced 8 paths between sites. Exchange with the surface's atoms isn't covered. Every energy here is DFT's, but which sites a saddle joins, and the stability of each point in other directions, rest on that corrected potential. Further rounds let routes stop at minima beneath the surface that lie above the lowest site, but DFT converged no lower route, so the sites and routes are the earlier rounds'.", "left_out": "The energies have no zero-point or thermal part, and no spin–orbit coupling. The cell is neutral, and the surface has no defects but those named."}, "known_errors": ["Against 87 measured barriers on flat faces, mostly of metals, r²SCAN+rVV10's median error is 26% (0.08 eV), more often too high than too low, which misses our mark of 20%. Between cases that share an adatom or a substrate and differ by over 0.1 eV, it has the right order in 169 of 186 pairs, with a mean error of 47% of the mean difference. The measurements have errors too, and those of different laboratories sometimes differ severalfold. Only 9 of them aren't on metals (Ge(001), Si(001), TiO2(110), graphene), and there the median error is 31% (0.09 eV), or 26% in PBEsol.", "Against 26 measured adsorption energies of metal atoms, nearly all on metals, r²SCAN+rVV10's median error is 26% (0.53 eV; always guessing the measured median gives 15%), and it binds too strongly in 21. That misses our mark of 10%.", "A harder search from other starts, begun on another potential, was made for 19 random cases of this sort (4 slower ones, on the less symmetric faces above all, had not ended, and may do worse). It changed 1 of 18 barriers by over 0.03 eV (+0.12 eV), and 3 more had a value in only one of the searches. Rearranged structures are only met by chance, and it met one over 0.1 eV below the usual search's lowest in 4 of those cases. In one its lowest site was 0.1 eV (3%) lower.", "Thicker or wider slabs of this sort weren't tried with an adatom."], "meanings": "An adsorption energy is from the clean slab and the free atom, and is negative where the atom binds. A barrier for hopping is the highest saddle on the lowest route that was found from the adatom's lowest site to a copy of it, less that site's energy. A structure counts as rearranged, and not as a site, if an atom of the slab has left its place, or if the adatom lies over 2 Å below where it would touch the slab from above (by covalent radii).", "doubts": ["Some of these results are doubtful; see the notes after them."], "energies_eV": {"barrier for hopping, in the easiest direction": {"r²SCAN+rVV10": 0.417, "rev-vdW-DF2": 0.288, "PBEsol": 0.269, "HSE06": 0.551}, "barrier for hopping, in any other direction": {"r²SCAN+rVV10": 1.444, "rev-vdW-DF2": 1.312, "PBEsol": 1.36, "HSE06": 1.639}, "adsorption energy": {"r²SCAN+rVV10": -2.874, "rev-vdW-DF2": -2.643, "PBEsol": -2.845, "HSE06+D3(BJ)": -2.544}, "adsorption energy in the rearranged structure": {"r²SCAN+rVV10": -3.817}}, "agreement_between_methods": ["The barrier for hopping spans 0.282 eV among these 4 methods, or 74% of their mean size.", "The adsorption energy spans 0.330 eV among these 4 methods, or 12% of their mean size.", "They agree on the sign of each energy that more than one of them gives."], "rates_per_second": {"about": "At 25, 100, 250 and 400 °C, for crossing one copy of that saddle from the site that its barrier counts from, by transition-state theory with no tunnelling or recrossing. Every method takes r²SCAN+rVV10's prefactors, which treat the adatom alone, on a held slab, as a quantum harmonic oscillator. The prefactors haven't been checked against measurements, and an error of 0.1 eV in a barrier changes a rate 49-fold at 25 °C and 5.6-fold at 400 °C.", "hopping, in the easiest direction": {"prefactor": "2.9e12, 2.8e12, 2.8e12, 2.8e12 (from vibrations of 2.0, 4.8 and 7.1 THz at the site, and 4.5 and 5.5 THz across the saddle)", "r²SCAN+rVV10": "2.6e5, 6.6e6, 2.7e8, 2.1e9", "rev-vdW-DF2": "3.9e7, 3.7e8, 4.7e9, 2.0e10", "PBEsol": "8.2e7, 6.6e8, 7.2e9, 2.7e10", "HSE06": "1.4e3, 1.0e5, 1.4e7, 2.1e8", "fastest_over_slowest": "5.8e4, 6.4e3, 5.2e2, 1.3e2"}, "hopping, in any other direction": {"prefactor": "6.6e12, 6.5e12, 6.4e12, 6.3e12 (from vibrations of 2.0, 4.8 and 7.1 THz at the site, and 2.9 and 3.9 THz across the saddle)", "r²SCAN+rVV10": "2.6e-12, 2.0e-7, 7.8e-2, 9.8e1", "rev-vdW-DF2": "4.4e-10, 1.2e-5, 1.5e0, 9.5e2", "PBEsol": "6.8e-11, 2.8e-6, 5.0e-1, 4.2e2", "HSE06": "1.3e-15, 4.7e-10, 1.0e-3, 3.4e0", "fastest_over_slowest": "3.4e5, 2.6e4, 1.4e3, 2.8e2"}}, "routes_in_r²SCAN+rVV10": {"barrier for hopping, in the easiest direction": "The route runs along [1-210]. On the corrected potential the route has 2 moves, of 1.6 and 1.6 Å, and advances by (2.8, 1.5) Å.", "barrier for hopping, in any other direction": "The route runs across [1-210]. On the corrected potential the route has 4 moves, of 1.6, 3.4, 1.1 and 1.7 Å, and advances by (0.3, 6.1) Å."}, "sites_and_saddles_in_r²SCAN+rVV10": {"lowest site": {"nearest_neighbours_A": "1 N at 1.93, 1 Ga at 2.52", "height_over_the_clean_slab's_outermost_atom_A": 1.56, "most_displaced_atom_of_the_slab": "Ga, by 0.39 Å", "adatom's_Bader_charge_e": 0.46, "adatom's_Hirshfeld_moment_muB": 3.76, "cell's_moment_muB": 4.0, "highest_filled_and_lowest_empty_level_at_the_sampled_k_points_from_the_vacuum_eV": {"r²SCAN+rVV10": [-4.75, -3.53], "HSE06+D3(BJ)": [-4.9, -3.0]}, "atoms_around_the_adatom_A": "Fe 0.00 0.00 0.00; N 0.57 -1.06 -1.51; Ga -0.99 1.82 -1.43; Ga -1.18 -1.27 -2.42; Ga 1.71 0.30 -2.42; N -2.04 0.45 -2.47; N 0.74 1.96 -2.47; Ga 1.45 -2.67 -1.81; N -2.21 -2.58 -1.55; N 3.37 0.44 -1.55"}, "saddle of the hop in the easiest direction": {"energy_over_the_lowest_site_eV": 0.417, "nearest_neighbours_A": "1 N at 2.10, 2 Ga at 2.51", "height_over_the_clean_slab's_outermost_atom_A": 1.29, "most_displaced_atom_of_the_slab": "Ga, by 0.39 Å", "adatom's_Bader_charge_e": 0.54, "adatom's_Hirshfeld_moment_muB": 3.7, "cell's_moment_muB": 4.0, "highest_filled_and_lowest_empty_level_at_the_sampled_k_points_from_the_vacuum_eV": {"r²SCAN+rVV10": [-4.51, -3.82], "HSE06+D3(BJ)": [-4.72, -3.28]}, "adatom's_rough_share_of_the_motion_along_the_path": 0.79, "atoms_around_the_adatom_A": "Fe 0.00 0.00 0.00; N -0.29 -1.64 -1.27; Ga -1.88 1.19 -1.16; Ga 0.80 -0.41 -2.35; N -0.15 1.27 -2.25; N 2.36 -0.20 -1.25; Ga 0.82 2.71 -1.45; Ga -2.05 -1.89 -2.07; N -2.95 -0.19 -2.14; Ga 0.53 -3.29 -1.53; Ga 3.29 -1.77 -1.53; N -2.79 2.80 -1.28"}, "saddle of the hop in another direction": {"energy_over_the_lowest_site_eV": 1.444, "nearest_neighbours_A": "2 Ga at 2.57", "height_over_the_clean_slab's_outermost_atom_A": 1.83, "most_displaced_atom_of_the_slab": "Ga, by 0.11 Å", "adatom's_Bader_charge_e": 0.3, "adatom's_Hirshfeld_moment_muB": 3.87, "cell's_moment_muB": 4.0, "highest_filled_and_lowest_empty_level_at_the_sampled_k_points_from_the_vacuum_eV": {"r²SCAN+rVV10": [-5.01, -4.02], "HSE06+D3(BJ)": [-5.12, -3.47]}, "adatom's_rough_share_of_the_motion_along_the_path": 0.96, "atoms_around_the_adatom_A": "Fe 0.00 0.00 0.00; Ga 1.21 1.09 -1.98; Ga -1.58 -0.42 -1.98; N 0.19 -0.34 -2.78; N 0.33 2.70 -1.84; N -2.45 1.19 -1.84; Ga 1.11 -2.05 -2.67; N 2.79 -1.83 -1.82; N 0.01 -3.34 -1.82; Ga -1.35 2.49 -2.65; N 2.98 1.18 -2.71; N -2.61 -1.85 -2.71"}, "other site 1": {"energy_over_the_lowest_site_eV": 0.376, "nearest_neighbours_A": "2 N at 2.30, 1 Ga at 2.45, 1 N at 2.46, 2 Ga at 2.68", "height_over_the_clean_slab's_outermost_atom_A": 1.19, "most_displaced_atom_of_the_slab": "Ga, by 0.33 Å", "adatom's_Bader_charge_e": 0.56, "adatom's_Hirshfeld_moment_muB": 3.69, "cell's_moment_muB": 4.0, "highest_filled_and_lowest_empty_level_at_the_sampled_k_points_from_the_vacuum_eV": {"r²SCAN+rVV10": [-4.73, -3.95]}, "atoms_around_the_adatom_A": "Fe 0.00 0.00 0.00; N -0.67 -1.87 -1.15; N 1.93 -0.46 -1.15; Ga 0.39 -0.71 -2.31; N -0.53 0.98 -2.19; Ga -2.23 0.92 -1.17; Ga 0.44 2.37 -1.17; Ga -2.43 -2.17 -1.95; Ga 3.14 0.85 -1.95; Ga 0.13 -3.53 -1.42; Ga 2.89 -2.03 -1.42; N -3.34 -0.47 -2.02; N 2.21 2.54 -2.02"}, "rearranged structure": {"energy_over_the_lowest_site_eV": -0.943, "nearest_neighbours_A": "1 N at 1.92, 2 N at 1.93", "height_over_the_clean_slab's_outermost_atom_A": -0.22, "most_displaced_atom_of_the_slab": "Ga, by 3.03 Å, with its neighbours 1 N at 1.93 Å", "adatom's_Bader_charge_e": 1.15, "adatom's_Hirshfeld_moment_muB": 3.44, "cell's_moment_muB": 4.0, "highest_filled_and_lowest_empty_level_at_the_sampled_k_points_from_the_vacuum_eV": {"r²SCAN+rVV10": [-5.15, -3.79]}, "atoms_around_the_adatom_A": "Fe 0.00 0.00 0.00; N -0.90 1.67 0.28; N -1.08 -1.45 -0.68; N 1.80 0.12 -0.68; Ga -1.34 -0.84 -2.53; Ga 1.43 0.67 -2.53; Ga -2.60 1.41 -0.63; Ga 0.24 2.95 -0.63; Ga -1.01 1.86 2.20; Ga 2.69 -1.59 -0.57; Ga -0.13 -3.12 -0.57; Ga -2.83 -1.47 -0.02; Ga 2.78 1.57 -0.02; N 1.58 -2.91 0.20; N -2.27 0.88 -2.51; N 0.50 2.39 -2.51; N 0.35 -0.65 -3.44; N -3.67 0.12 0.24; N 1.89 3.14 0.24"}}, "clean_surface": {"band_edges_on_a_Γ_centred_2x2_mesh_from_the_vacuum_eV": {"r²SCAN+rVV10": [-5.87, -3.9], "HSE06+D3(BJ)": [-6.27, -3.46]}, "the_same_at_the_k_points_of_the_adatom's_runs,_which_can_miss_the_edges": {"r²SCAN+rVV10": [-5.87, -3.91], "HSE06+D3(BJ)": [-6.27, -3.46]}}, "free_atom": {"moment_muB": {"r²SCAN+rVV10": 4.0, "rev-vdW-DF2": 4.0, "PBEsol": 4.0, "HSE06+D3(BJ)": 4.0}}, "notes_on_the_results": {"doubts": ["r²SCAN+rVV10 converged on a lower minimum than the one given, which the search's last paths don't include, so it may have missed a lower site.", "The search met a structure in which the atom has gone beneath the surface, or displaced or reacted with its atoms, and which is 0.94 eV lower in r²SCAN+rVV10. So any barriers are those of a metastable adatom, and the barrier to that structure, which wasn't calculated, may be lower."]}, "run_times": ["r²SCAN+rVV10 relaxation of a clean slab (96 atoms): 100 s on 16 vCPUs (AMD EPYC).", "search for sites and paths on the learned potential PET-OMat-S v1.0.0 (97 atoms): 271 s on 8 vCPUs (AMD EPYC).", "r²SCAN+rVV10 single points that steer the search in the DFT code, 10 runs (97 atoms): 143 to 650 s each on 16 vCPUs (AMD EPYC, Intel Xeon).", "search for sites and paths on the learned potential PET-OMat-S v1.0.0, corrected to the DFT points so far, 6 runs (97 atoms): 166 to 495 s each on 8 vCPUs (AMD EPYC, Intel Xeon).", "r²SCAN+rVV10 points that settle a minimum, and its search for lower states, in the DFT code, 3 runs (97 atoms): 735 to 1,900 s each on 16 vCPUs (Intel Xeon).", "r²SCAN+rVV10 points that settle a saddle, and its search for lower states, in the DFT code, 2 runs (97 atoms): 442 to 617 s each on 16 vCPUs (AMD EPYC).", "r²SCAN+rVV10 single point of a clean slab, with the search for lower states, in the DFT code (96 atoms): 75 s on 16 vCPUs (AMD EPYC).", "r²SCAN+rVV10 states of a free atom in the DFT code (1 atoms): 74 s on 8 vCPUs (AMD EPYC).", "r²SCAN+rVV10 single point of a clean slab, for its band edges, in the DFT code (96 atoms): 11 s on one H200.", "r²SCAN+rVV10 single points for the adatom's vibrations in the DFT code, 3 runs (97 atoms): 385 to 863 s each on 16 vCPUs (AMD EPYC, Intel Xeon).", "rev-vdW-DF2 relaxation of a clean slab, 2 runs (96 atoms): 28 to 140 s each on 16 vCPUs (AMD EPYC).", "rev-vdW-DF2 single point of a clean slab, with the search for lower states, in the DFT code (96 atoms): 91 s on 16 vCPUs (AMD EPYC).", "rev-vdW-DF2 states of a free atom in the DFT code (1 atoms): 270 s on 8 vCPUs (AMD EPYC).", "rev-vdW-DF2 points that settle a minimum, and its search for lower states, in the DFT code (97 atoms): 473 s on 16 vCPUs (Intel Xeon).", "rev-vdW-DF2 points that settle a saddle, and its search for lower states, in the DFT code, 2 runs (97 atoms): 499 to 1,294 s each on 16 vCPUs (Intel Xeon).", "PBEsol relaxation of a clean slab, 2 runs (96 atoms): 22 to 100 s each on 16 vCPUs (AMD EPYC).", "PBEsol single point of a clean slab, with the search for lower states, in the DFT code (96 atoms): 62 s on 16 vCPUs (AMD EPYC).", "PBEsol states of a free atom in the DFT code (1 atoms): 42 s on 8 vCPUs (AMD EPYC).", "PBEsol points that settle a minimum, and its search for lower states, in the DFT code (97 atoms): 401 s on 16 vCPUs (AMD EPYC).", "PBEsol points that settle a saddle, and its search for lower states, in the DFT code, 2 runs (97 atoms): 343 to 831 s each on 16 vCPUs (Intel Xeon).", "HSE06+D3(BJ) single point of a clean slab, with the search for lower states, in the DFT code (96 atoms): 38 s on one H200.", "HSE06+D3(BJ) states of a free atom in the DFT code (1 atoms): 283 s on 8 vCPUs (Intel Xeon).", "HSE06+D3(BJ) single point of a clean slab, for its band edges, in the DFT code (96 atoms): 11 s on one H200.", "HSE06+D3(BJ) single points, with the search for lower states, in the DFT code (97 atoms): 242 s on one H100."]}